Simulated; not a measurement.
{"fragment": "Si(CH3)3(OC(CH3)(CHC(CH3)(O)))", "formula": "SiC8H16O2", "face": "Mo(110)", "about": "Part of a network of reactions for the thermal atomic layer deposition of Mo on itself. The slab was cut from the crystal at rev-vdW-DF2's lattice (a = 3.149 Å), and is 6.7 Å thick, with its lowest 50% of atoms held. In rev-vdW-DF2's tests of this slab with Cl, CO and an adatom, a finer k-mesh than the energies' moved an energy of adsorption by up to 0.03 eV (1.5%), a wider cell (where the site was the same) by 0.02 eV (0.8%), and more held layers by 0.02 eV (0.9%), where the percentages are of those energies' mean size. ", "method": "Plane-wave PAW DFT. rev-vdW-DF2 made the structures and vibrations, from starts that learned potentials proposed, and r²SCAN+rVV10, optB88-vdW and RPBE are single points on those structures. optB88-vdW is close kin to rev-vdW-DF2, so their agreement shows little, and RPBE has no dispersion, so it binds large fragments too weakly. A star marks what is adsorbed. Each fragment is alone in its cell on a clean face, where a film that grows is crowded and rough. Energies are electronic, with no zero-point energy unless they say so. The slab is Mo100, with its lowest 50 atoms held, in a cell of 1.75 nm² by 25 Å, with a dipole correction. Its k-mesh is 2×2 shifted for structures and 3×3 for energies, which are extrapolated from a Gaussian smearing of 0.2 eV. Each energy had a search for lower electronic states. rev-vdW-DF2's also tested for a magnet, and the other methods have spin only where it found one. Free molecules and solids were relaxed in rev-vdW-DF2 too, in cells and meshes of their own, and each method has one cutoff for them and the slab. Atoms count as bonded within 1.22 times the sum of their covalent radii plus 0.1 Å, and hollows of different stacking aren't told apart. Wavenumbers are with the slab held still, so by the reduced mass the stretch of a bond to one of its atoms is too low, by up to about half where that atom is much the lighter.", "search": "The learned potential PET-MAD relaxed 112 starts, which were made by bringing the free molecule down onto the face, so a form that lies behind a barrier isn't among them. It then tried 96 changes to the lowest. Another learned potential relaxed 144 more starts. DFT relaxed 4 of the proposed structures.", "known_errors": ["Against 9 binding energies of H, O and small molecules on Ru, Rh and Ir, derived from measurements, the mean absolute error was 0.33 eV (29% of the mean size) in rev-vdW-DF2, 0.49 (43%) in r²SCAN+rVV10, 0.33 (29%) in optB88-vdW and 0.29 (25%) in RPBE. In rev-vdW-DF2, all of them were too strong. RPBE's error is mostly that of NH₃ and two alkanes, which it binds too weakly or not at all. In rev-vdW-DF2, 7 differences between them of over 0.2 eV (0.61 on average) were 25% off, and 100% had the right sign. So rev-vdW-DF2 missed our pass mark (0.2 eV and 25%, with differences under 50% off and 85% right in sign). Trends between faces are barely tested. No measured case had a halogen, a precursor or a large ligand, or was on Mo or a compound.", "A random 75 early fragments were searched again, about three times as hard and from another seed. In rev-vdW-DF2 that found a state over 0.1 eV lower (3% of a mean formation energy) in 6 of them, by at most 0.8 eV. The larger ones among them had had about 50 to 65 starts on PET-MAD, where later ones have 112."], "first_starts_that_became_something_else_on_PET-MAD": {"cyclo[C(CH3)CHC(CH3)OSi(CH3)3O]*": 17}, "adsorption_energy_eV": {"reaction": "Si(CH3)3(OC(CH3)(CHC(CH3)(O)))(g) → Si(CH3)3(OC(CH3)(CHC(CH3)(O)))*", "rev-vdW-DF2": -3.37, "r²SCAN+rVV10": -3.76, "optB88-vdW": -3.4, "RPBE": -0.72, "range": "3.04 eV, 108% of their mean size (0.39 eV without RPBE)", "signs": "agree"}, "formation_energy_eV": {"reaction": "8 CH4(g) + 2 H2O(g) + SiH4(g) → Si(CH3)3(OC(CH3)(CHC(CH3)(O)))* + 12 H2(g)", "rev-vdW-DF2": 2.33, "r²SCAN+rVV10": 2.68, "optB88-vdW": 2.13, "RPBE": 6.35, "range": "4.22 eV, 125% of their mean size (0.55 eV without RPBE)", "signs": "agree"}, "desorption": {"about": "Whole, by detailed balance with an ideal gas, assuming that every collision sticks with no barrier, on 15 sites a nm². It may react sooner. The adsorbate's atoms vibrate harmonically on a rigid slab, with imaginary modes and those under 50 cm⁻¹ raised to that, which understates the entropy of what is loosely bound.", "°C": [200, 300, 400], "rev-vdW-DF2_zero_point_change_on_adsorbing_eV": -0.05, "free_energy_of_adsorption_at_10_Pa_eV": {"rev-vdW-DF2": [-1.75, -1.4, -1.05], "r²SCAN+rVV10": [-2.13, -1.78, -1.44], "optB88-vdW": [-1.78, -1.43, -1.08]}, "log10_rate_constant_per_s": {"rev-vdW-DF2": [-14.9, -8.6, -4.2], "r²SCAN+rVV10": [-18.9, -11.9, -7.0], "optB88-vdW": [-15.1, -8.8, -4.4], "range": [4.0, 3.3, 2.8]}, "unbound_at_this_structure_or_too_weakly_bound_for_a_rate_in": ["RPBE"]}, "in_rev-vdW-DF2": {"bonded": "C to 1 Mo (×2); O to 2 Mo; C to 2 Mo; O to 1 Mo", "bonds_to_the_slab_Å": {"C5–Mo(s)": [2.24], "O6–Mo(s)": [2.11, 2.26], "C7–Mo(s)": [2.49, 2.56], "C9–Mo(s)": [2.21], "O14–Mo(s)": [2.26]}, "own_bonds_Å": {"C1–C5": 1.51, "C5–O6": 1.41, "C5–C7": 1.46, "C7–C9": 1.48, "C9–C10": 1.52, "C9–O14": 1.47, "O14–Si15": 1.74, "Si15–C16": 1.86, "Si15–C20": 1.87, "Si15–C24": 1.87}, "bader_charge_e": -1.27, "bader_charges_e": {"C1": 0.03, "C5": 0.32, "O6": -1.09, "C7": -0.21, "C9": 0.17, "C10": 0.02, "O14": -1.32, "Si15": 2.88, "C16": -0.75, "C20": -0.73, "C24": -0.79}, "work_function_eV": {"clean": 4.84, "with_it": 3.93}, "d_band_centre_of_the_bonded_atoms_when_clean_eV": -0.2, "largest_move_of_a_slab_atom_Å": 0.14, "wavenumbers_cm-1": "54 60 77 105 119 125 140 145 157 165 176 189 201 211 220 225 235 244 259 275 289 315 374 381 445 495 543 572 626 645 670 680 683 732 744 758 781 819 839 844 846 897 980 993 1010 1029 1106 1154 1190 1228 1243 1248 1345 1348 1368 1371 1396 1398 1400 1402 1408 1413 1421 1427 1430 2768 2829 2882 2887 2929 2932 2949 2951 2975 2999 3007 3016 3018 3024 3033 3037", "poses_and_their_eV_above_it_on_the_structures_mesh": [["C to 1 Mo (×2); O to 2 Mo; C to 2 Mo; O to 1 Mo", 0.0], ["H to 1 Mo (×2); C to 2 Mo (×2); O to 1 Mo (×2); C to 1 Mo (×2)", 0.05], ["C to 1 Mo (×2); O to 2 Mo (×2); C to 2 Mo", 0.07]], "structure_Å": "C1 0.00 0.00 3.08; H2 -0.05 -1.09 3.24; H3 1.01 0.25 2.72; H4 -0.13 0.50 4.06; C5 -1.05 0.46 2.10; O6 -0.89 1.80 1.69; C7 -2.38 -0.11 2.19; H8 -2.37 -1.06 2.73; C9 -3.74 0.46 2.13; C10 -4.75 -0.13 3.11; H11 -5.76 0.23 2.87; H12 -4.52 0.13 4.16; H13 -4.75 -1.22 3.02; O14 -3.82 1.93 2.11; Si15 -3.75 2.95 3.51; C16 -5.48 3.17 4.17; H17 -5.49 3.96 4.94; H18 -6.16 3.49 3.36; H19 -5.88 2.25 4.61; C20 -2.56 2.22 4.75; H21 -2.61 2.81 5.68; H22 -1.53 2.28 4.37; H23 -2.77 1.17 5.01; C24 -3.04 4.57 2.89; H25 -2.13 4.38 2.29; H26 -3.79 5.15 2.31; H27 -2.72 5.23 3.72; Mo(s) -1.14 -0.50 0.07; Mo(s) 0.66 2.13 0.08; Mo(s) -2.04 2.29 -0.01; Mo(s) -3.83 -0.36 0.08; Mo(s) -4.78 2.24 0.09"}, "run_times": ["a search for a fragment's poses with the learned potential PET-MAD (127 atoms): 1,344 s on 16 vCPUs (AMD EPYC).", "relaxations with a learned potential, and not DFT (127 atoms): 44 s on one shared H100.", "rev-vdW-DF2 relaxation of a slab, 5 runs (100 to 127 atoms): 112 to 1,865 s each on 16 vCPUs (AMD EPYC, Intel Xeon).", "rev-vdW-DF2 single point on a slab, with a search for lower electronic states, 4 runs (100 to 127 atoms): 64 to 1,659 s each on 16 vCPUs (AMD EPYC, Intel Xeon).", "r²SCAN+rVV10 single point on a slab, with a search for lower electronic states, 2 runs (100 to 127 atoms): 253 to 378 s each on 16 vCPUs (AMD EPYC).", "optB88-vdW single point on a slab, with a search for lower electronic states, 2 runs (100 to 127 atoms): 78 to 123 s each on 16 vCPUs (AMD EPYC).", "RPBE single point on a slab, with a search for lower electronic states, 2 runs (100 to 127 atoms): 63 to 82 s each on 16 vCPUs (AMD EPYC).", "rev-vdW-DF2 force constants of an adsorbate by finite differences in the DFT code, 5 runs (127 atoms): 1,131 to 4,057 s each on 16 vCPUs (AMD EPYC, Intel Xeon)."]}